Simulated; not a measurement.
{"series": "recombinative desorption, as the face changes (reaction: Cl* + H* → HCl(g); crystal: 4H-SiC; cover of the other sites: H)", "what_changes": "the face", "about": "These values are gathered from the members' own records, and the series may have further members that aren't given here. A pair of members is compared in the methods that have both. The methods disagree on it if two put it in opposite orders, each by more than any stated margin, and it's otherwise too close to tell if one is within that margin. Signs are counted likewise. A percentage is null where the mean size is within the margin. Agreement between methods doesn't show that they're right.", "quantities": [{"quantity": "the largest rise on the whole way from the reactants to the products, any desorption included, in eV", "methods_and_checks": ["Plane-wave PAW DFT on slabs in the DFT code, with no zero-point terms. A learned potential proposed the structures, r²SCAN+rVV10 converged them, and any other method is a single point on those. This sort of step missed our check against measurements. Against 6 measured barriers to the desorption of H₂ from Si, Ge and diamond, and of HCl and HBr from Ge, with zero-point terms added and the lowest of our mechanisms for each, r²SCAN+rVV10 was off by 0.33 eV on average (15% of their mean size), and too high in 4. On the same structures the error was 0.34 eV (15%) in HSE06-D3(BJ), 0.43 eV (19%) in rev-vdW-DF2, 0.49 eV (21%) in RPBE. Of 8 differences over 0.3 eV between those cases, r²SCAN+rVV10 had the right sign in 8, and was off by 0.63 eV (39%) on average. Most of the references rest on desorption peaks with an assumed prefactor, and are uncertain by about 15%. The largest misses, on diamond, are each for one mechanism. RPBE has no dispersion term, so can put a state that dispersion binds, as it does a large adsorbed molecule, far too high. The methods' agreement is therefore also counted without it."], "members": [{"member": "(000-1) with bilayer steps, at two neighbouring atoms of a step's edge (Si–Cl and Si–H)", "note": "No saddle was found. Its own record lists a doubt.", "r²SCAN+rVV10": 4.14, "HSE06-D3(BJ)": 4.32, "rev-vdW-DF2": 4.05, "RPBE": 3.45, "ωB97M-V": 4.63}, {"member": "(000-1), at two neighbouring top atoms (C–Cl and C–H)", "note": "Its own record lists a doubt. One of its states has partly filled levels, and so no true spin state.", "r²SCAN+rVV10": 3.46, "HSE06-D3(BJ)": 3.69, "rev-vdW-DF2": 3.61, "RPBE": 3.09}, {"member": "(0001) with bilayer steps, at two neighbouring atoms of a step's edge (C–Cl and C–H)", "note": "No saddle was found, and the barrier is unknown."}, {"member": "(0001), at two neighbouring top atoms (Si–Cl and Si–H)", "note": "No saddle was found, and the barrier is unknown."}, {"member": "(11-20), at two bonded surface atoms (Si–Cl and C–H)", "note": "No saddle was found.", "r²SCAN+rVV10": 4.06, "HSE06-D3(BJ)": 4.14, "rev-vdW-DF2": 3.82, "RPBE": 3.26, "ωB97M-V": 4.15}], "agreement": {"margin": 0.03, "all methods but RPBE": {"on_each_member's_sign": {"agree": 3, "disagree": 0}, "on_each_pair's_order": {"agree": 3, "disagree": 0}}, "all methods": {"on_each_member's_sign": {"agree": 3, "disagree": 0}, "on_each_pair's_order": {"agree": 3, "disagree": 0}}, "HSE06-D3(BJ) against r²SCAN+rVV10": {"on_each_member's_sign": {"agree": 3, "disagree": 0}, "on_each_pair's_order": {"agree": 3, "disagree": 0}, "mean_difference": 0.163, "mean_absolute_difference_as_percent_of_the_mean_size": 4.2, "mean_absolute_difference_in_changes_between_members_as_percent_of_their_mean_size": 22.1}, "rev-vdW-DF2 against r²SCAN+rVV10": {"on_each_member's_sign": {"agree": 3, "disagree": 0}, "on_each_pair's_order": {"agree": 3, "disagree": 0}, "mean_difference": -0.06, "mean_absolute_difference_as_percent_of_the_mean_size": 4.1, "mean_absolute_difference_in_changes_between_members_as_percent_of_their_mean_size": 57.4}, "ωB97M-V against r²SCAN+rVV10": {"on_each_member's_sign": {"agree": 2, "disagree": 0}, "on_each_pair's_order": {"agree": 1, "disagree": 0}, "mean_difference": 0.29, "mean_absolute_difference_as_percent_of_the_mean_size": 7.1, "mean_absolute_difference_in_changes_between_members_as_percent_of_their_mean_size": 500.0}, "RPBE against r²SCAN+rVV10": {"on_each_member's_sign": {"agree": 3, "disagree": 0}, "on_each_pair's_order": {"agree": 3, "disagree": 0}, "mean_difference": -0.62, "mean_absolute_difference_as_percent_of_the_mean_size": 16.0, "mean_absolute_difference_in_changes_between_members_as_percent_of_their_mean_size": 63.2}}}, {"quantity": "the reaction energy, in eV", "methods_and_checks": ["Plane-wave PAW DFT on slabs in the DFT code, with no zero-point terms. A learned potential proposed the structures, r²SCAN+rVV10 converged them, and any other method is a single point on those. This sort of step missed our check against measurements. Against 6 measured barriers to the desorption of H₂ from Si, Ge and diamond, and of HCl and HBr from Ge, with zero-point terms added and the lowest of our mechanisms for each, r²SCAN+rVV10 was off by 0.33 eV on average (15% of their mean size), and too high in 4. On the same structures the error was 0.34 eV (15%) in HSE06-D3(BJ), 0.43 eV (19%) in rev-vdW-DF2, 0.49 eV (21%) in RPBE. Of 8 differences over 0.3 eV between those cases, r²SCAN+rVV10 had the right sign in 8, and was off by 0.63 eV (39%) on average. Most of the references rest on desorption peaks with an assumed prefactor, and are uncertain by about 15%. The largest misses, on diamond, are each for one mechanism. RPBE has no dispersion term, so can put a state that dispersion binds, as it does a large adsorbed molecule, far too high. The methods' agreement is therefore also counted without it."], "members": [{"member": "(000-1) with bilayer steps, at two neighbouring atoms of a step's edge (Si–Cl and Si–H)", "note": "Its own record lists a doubt.", "r²SCAN+rVV10": 4.14, "HSE06-D3(BJ)": 4.32, "rev-vdW-DF2": 4.05, "RPBE": 3.45, "ωB97M-V": 4.63}, {"member": "(000-1), at two neighbouring top atoms (C–Cl and C–H)", "note": "Its own record lists a doubt. One of its states has partly filled levels, and so no true spin state.", "r²SCAN+rVV10": 3.46, "HSE06-D3(BJ)": 3.69, "rev-vdW-DF2": 3.61, "RPBE": 2.98}, {"member": "(0001) with bilayer steps, at two neighbouring atoms of a step's edge (C–Cl and C–H)", "note": "Its own record lists a doubt.", "r²SCAN+rVV10": 2.96, "HSE06-D3(BJ)": 3.24, "rev-vdW-DF2": 3.14, "RPBE": 2.44, "ωB97M-V": 3.44}, {"member": "(0001), at two neighbouring top atoms (Si–Cl and Si–H)", "note": "Its own record lists a doubt.", "r²SCAN+rVV10": 4.18, "HSE06-D3(BJ)": 4.35, "rev-vdW-DF2": 4.09, "RPBE": 3.49, "ωB97M-V": 4.65}, {"member": "(11-20), at two bonded surface atoms (Si–Cl and C–H)", "r²SCAN+rVV10": 4.06, "HSE06-D3(BJ)": 4.14, "rev-vdW-DF2": 3.82, "RPBE": 3.26, "ωB97M-V": 4.15}], "agreement": {"margin": 0.03, "all methods but RPBE": {"on_each_member's_sign": {"agree": 5, "disagree": 0}, "on_each_pair's_order": {"agree": 9, "disagree": 0, "too_close_to_tell": 1}}, "all methods": {"on_each_member's_sign": {"agree": 5, "disagree": 0}, "on_each_pair's_order": {"agree": 9, "disagree": 0, "too_close_to_tell": 1}}, "HSE06-D3(BJ) against r²SCAN+rVV10": {"on_each_member's_sign": {"agree": 5, "disagree": 0}, "on_each_pair's_order": {"agree": 9, "disagree": 0, "too_close_to_tell": 1}, "mean_difference": 0.188, "mean_absolute_difference_as_percent_of_the_mean_size": 5.0, "mean_absolute_difference_in_changes_between_members_as_percent_of_their_mean_size": 14.7}, "rev-vdW-DF2 against r²SCAN+rVV10": {"on_each_member's_sign": {"agree": 5, "disagree": 0}, "on_each_pair's_order": {"agree": 10, "disagree": 0}, "mean_difference": -0.018, "mean_absolute_difference_as_percent_of_the_mean_size": 4.0, "mean_absolute_difference_in_changes_between_members_as_percent_of_their_mean_size": 34.6}, "ωB97M-V against r²SCAN+rVV10": {"on_each_member's_sign": {"agree": 4, "disagree": 0}, "on_each_pair's_order": {"agree": 5, "disagree": 0, "too_close_to_tell": 1}, "mean_difference": 0.383, "mean_absolute_difference_as_percent_of_the_mean_size": 10.0, "mean_absolute_difference_in_changes_between_members_as_percent_of_their_mean_size": 32.4}, "RPBE against r²SCAN+rVV10": {"on_each_member's_sign": {"agree": 5, "disagree": 0}, "on_each_pair's_order": {"agree": 10, "disagree": 0}, "mean_difference": -0.636, "mean_absolute_difference_as_percent_of_the_mean_size": 16.9, "mean_absolute_difference_in_changes_between_members_as_percent_of_their_mean_size": 26.0}}}]}